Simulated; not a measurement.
{"formula": "KNd(CO3)2", "space_group": "Pmn2_1", "property": "band gap", "method": {"name": "HSE06, without phonons or spin–orbit coupling", "program": "our DFT code"}, "notes": ["Real 4f levels can lie within the gap, and absorb light below it.", "Coordinates of k are in the reciprocal axes of the conventional cell.", "The remaining notes are on the crystal's structure and ground state.", "Nd is calculated as trivalent, with its 4f electrons held in the core, so their moment and levels are left out. Its PAW file is pslibrary's, regenerated with an added f projector that was set by agreement with VASP."], "values": {"band_gap_eV": 6.28, "gap_type": "indirect", "valence_top_at": "Γ", "conduction_bottom_at": "zone-boundary point k = (0, 0.5, 0)", "least_direct_gap_eV": 6.47, "least_direct_gap_at": "zone-boundary point k = (0, 0.5, 0)"}, "structure": {"cell": {"a": 9.754, "b": 6.495, "c": 8.538}, "sites": [["K", "4b", 0.2377, 0.0456, 0], ["Nd", "2a", 0, 0.4666, 0.2325], ["Nd", "2a", 0, 0.5317, 0.7343], ["C", "2a", 0, 0.9091, 0.2305], ["C", "2a", 0, 0.9734, 0.7454], ["C", "4b", 0.2496, 0.5376, 0.9253], ["O", "2a", 0, 0.1048, 0.2122], ["O", "2a", 0, 0.1696, 0.7504], ["O", "2a", 0, 0.8667, 0.8729], ["O", "2a", 0, 0.8762, 0.6131], ["O", "4b", 0.1137, 0.8079, 0.2381], ["O", "4b", 0.1337, 0.4713, 0.4923], ["O", "4b", 0.1387, 0.4651, 0.984], ["O", "4b", 0.2455, 0.6164, 0.7863]], "relaxed_in": "r²SCAN", "starting_structure": "a calculated one from the Materials Project"}, "ground_state": {"method": "r²SCAN", "program": "our DFT code", "energy_above_hull_meV_per_atom": 0, "band_gap_eV": 5.01, "magnetic_order_without_4f_moments": "none"}, "notes_on_the_results": {"on_the_method": {"known_error": "In our tests on 19 crystals other than halides to which it gave over 6 eV, HSE06 missed the measured gap, mostly an edge of absorption, by 0.65 eV on average, and was usually too narrow."}}, "run_times": {"this_property": ["Our DFT code, HSE06 single point with band energies (40 atoms, 12 k-points, bands at 6 k-points): 4.0 min on 16 vCPUs (AMD EPYC)."]}}